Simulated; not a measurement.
{"formula": "La(CN2)Cl", "space_group": "P2_1/m", "property": "point defect", "of": {"defect": "Cl vacancy"}, "method": {"name": "r²SCAN supercell at one k-point, searched from several starting structures in PBEsol, corrected for its size, and set against HSE06's band edges", "program": "VASP 6.6.1, with our DFT code for the band edges and the permittivity, and pydefect 0.10.1 for the correction", "known_error": "Seven anion vacancies' levels were 0.6 eV from measured ones on average; formation energies were 0.5 eV off for Schottky and Frenkel pairs, nearly all in halides, and a like calculation of neutral oxygen vacancies was 0.8 eV off."}, "notes": ["Charges from +1 to −1 were calculated, in a supercell of 60 atoms whose images lie 9.7 Å apart. There, at one mean-value k-point, away from Γ, VASP relaxed six defect structures with PBEsol, and then, with r²SCAN, the best at each charge that the defect held. A relaxation stops, often at its first step in the second functional, once it is predicted to gain under 4 meV more in the first or 8 meV in the second, and that gain is counted. One that runs out of steps may have up to 50 meV left. The size correction (after Kumagai and Oba) uses a static permittivity of 11.7 to 17.7 by axis.", "The remaining notes are on the crystal's structure and ground state.", "The gap in r²SCAN is typically 20 to 30% too narrow, by our tests."], "caution": "Some of these results are doubtful; see the notes after them.", "values": {"host_band_gap_eV": 4.66, "stable_charges": [1, 0, -1], "transition_levels": [{"charges": "+1/0", "above_valence_band_eV": 3.67, "below_conduction_band_eV": 0.99}, {"charges": "0/-1", "above_valence_band_eV": 4.19, "below_conduction_band_eV": 0.47}], "formation_energy_with_fermi_level_at_valence_band_top_eV": {"+1": -2.03, "0": 1.64, "-1": 5.83}, "formation_energy_with_fermi_level_in_mid_gap_eV": 0.3, "growth_for_these_energies": {"chemical_potentials_from_elements_at_0_K_eV": {"Cl": -2.79}, "in_equilibrium_with": ["elemental C", "solid La₂NCl₃ from the Materials Project", "solid La₂(CN₂)NCl from the Materials Project"]}, "unpaired_electrons": {"+1": 0, "0": 1, "-1": 0}, "capture_of_a_carrier": {"charge_before": 0, "captures": "hole", "zero_phonon_line_eV": 3.67, "relaxation_energy_eV": 0.69, "mean_phonon_energy_meV": 39, "huang_rhys_factor": 17.8, "classical_barrier_to_nonradiative_capture_eV": 3.2, "emission_peak_if_radiative_eV": 2.98, "emission_width_at_300_K_eV": 0.48}}, "structure": {"cell": {"a": 5.338, "b": 4.035, "c": 7.589, "beta": 100.43}, "sites": [["La", "2e", 0.1781, 0.25, 0.236], ["C", "2e", 0.3466, 0.25, 0.8588], ["N", "2e", 0.1225, 0.25, 0.881], ["N", "2e", 0.5676, 0.25, 0.841], ["Cl", "2e", 0.7445, 0.25, 0.4567]], "relaxed_in": "r²SCAN", "starting_structure": "a measured one from the Crystallography Open Database"}, "ground_state": {"method": "r²SCAN", "program": "our DFT code", "energy_above_hull_meV_per_atom": 0, "magnetic_order": "none"}, "notes_on_the_results": {"notes": ["Aligned by the mean electrostatic potential, HSE06's valence-band top lies 0.47 eV below r²SCAN's, and its conduction-band bottom 0.47 eV above r²SCAN's, whose gap is 3.72 eV with the supercell's settings. Unless it is said below, a deep level stays put while those edges move, so its depth changes by that edge's shift.", "At a charge of +1, its 4 nearest La (at first 3.05 to 3.18 Å away) move about 0.15 Å outwards, its 2 nearest C (at first 3.10 Å away) move about 0.1 Å inwards, its 6 nearest N (at first 3.22 to 3.48 Å away) move about 0.1 Å inwards, and its 4 nearest Cl (at first 3.36 to 3.45 Å away) move by up to 0.3 Å inwards. At a charge of 0, with one unpaired electron and 76% of the atoms' spin on four La, its 4 nearest La (at first 3.05 to 3.18 Å away) move by under 0.05 Å on average, its 2 nearest C (at first 3.10 Å away) move about 0.05 Å inwards, its 6 nearest N (at first 3.22 to 3.48 Å away) move about 0.05 Å inwards, and its 4 nearest Cl (at first 3.36 to 3.45 Å away) move about 0.1 Å inwards. At a charge of −1, its 4 nearest La (at first 3.05 to 3.18 Å away) move about 0.1 Å inwards, its 2 nearest C (at first 3.10 Å away) move about 0.05 Å inwards, its 6 nearest N (at first 3.22 to 3.48 Å away) move by under 0.05 Å on average, and its 4 nearest Cl (at first 3.36 to 3.45 Å away) move about 0.05 Å inwards.", "By these energies the crystal can't form from Cl₂ and N₂ at 1000 K and 1 bar (−1.20 eV for Cl and −1.03 eV for N), so the growth that needs the least of those gases is taken, whether or not it is the best.", "At a charge of 0 the defect can capture a hole from the valence-band top, which frees 3.67 eV. The atoms then move, by 3.4 amu^½ Å in mass-weighted distance, and give 0.69 eV to phonons, so the emission peaks at 2.98 eV. Of that relaxation, 0.31 eV is the correction for the cell's size, mostly for the ions' polarisation beyond it. The motion and its forces are only those within the cell. By the forces that set off that motion, the phonons' mean energy is 39 meV, and so the Huang–Rhys factor is 18. That makes the band 0.39 eV wide at half its height in the cold, and 0.48 eV at 300 K. The two states' parabolas cross 3.2 eV up, which is the classical barrier to capture without light. Any error in HSE06's gap passes into these energies. Stiff modes rule the phonons' mean energy, so the Huang–Rhys factor is a lower bound. The hole is taken from its band's edge, though by this method it first traps itself in this crystal, by 0.41 eV, which would lower the zero-phonon line by as much. In our tests in GaN, this method's emission peaks were 0.15 to 0.9 eV too low.", "Much of the conduction-band bottom lies on La, whose 4f levels r²SCAN misplaces, so the defect's levels are less sure than usual.", "With the Fermi level less than 2.03 eV above the valence-band top its energy is below zero, so it would form until it had pushed the Fermi level back.", "HSE06 often makes so wide a gap too narrow, by a few tenths of an eV or, in the widest, by over 2 eV, so levels may lie further from one edge or both than is given, and one just inside the true gap may be missed. The edges' error also passes into the formation energies of charged states, and of those with a shallow or localised carrier."]}, "run_times": {"this_property": ["Our DFT code, r²SCAN single point (10 atoms, 60 k-points): 7 s on 4 vCPUs (Intel Xeon 6975P-C).", "Our DFT code, HSE06 single point with band energies (10 atoms, 36 k-points, bands at 3 k-points): 48 s on 16 vCPUs (Intel Xeon).", "Our DFT code, r²SCAN single point with band energies (10 atoms, 120 k-points, bands at 4 k-points): 4 s on 4 vCPUs (AMD EPYC).", "Our DFT code, r²SCAN DFPT Γ-point phonons, permittivity and Born charges with their ground state (10 atoms, 60 k-points, further k-points of its own for the field's response): 21 s on 16 vCPUs (AMD EPYC).", "pydefect, finite-size charge corrections, 7 runs: 2 to 5 s each on 4 vCPUs (AMD EPYC), summing to 21 s.", "Its runs, timed or not, include those on the perfect crystal, and any on an element, but not those behind its hull of competing phases."]}}